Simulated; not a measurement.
{"title": "On ZnF₂(110) with one added ZnF₂ unit, one Zn atom takes 1 CH₃ in exchange for the surface's halide", "sort": "ligand exchange", "process": "A model of a step in thermal atomic layer etching. Materials and reagents are varied systematically, so this pair needn't be a known or workable etch.", "surface": "ZnF₂(110) with one added ZnF₂ unit. The reacting atom is the added Zn. It starts with 5 F as neighbours, of which no F is terminal.", "notation": "Each energy is that of its equation's right side less the left, so it's negative where energy is released. What isn't in square brackets is a gas.", "series": [{"series": "On fluorides and fluorinated surfaces, a metal atom takes 1 CH₃ in exchange for the surface's halide", "what_changes": "the surface", "here": "ZnF₂(110) with one added ZnF₂ unit"}, {"series": "On surfaces of ZnF₂, a metal atom takes 1 CH₃ in exchange for the surface's halide", "what_changes": "the face or the site", "here": "ZnF₂(110) with one added ZnF₂ unit"}, {"series": "On ZnF₂(110) with one added ZnF₂ unit, one Zn atom takes 1 of an anionic ligand in exchange for the surface's halide", "what_changes": "the ligand", "here": "CH₃"}, {"series": "On ZnF₂(110) with one added ZnF₂ unit, one Zn atom takes one CH₃ after another", "what_changes": "their number", "here": 1}], "method": {"slab": "The slab was cut from the crystal, at r²SCAN+rVV10's lattice, as a stoichiometric and nonpolar one whose ending the learned potential PET-MAD chose. Both its sides were relaxed in r²SCAN+rVV10 before its lowest atoms were held. One formula unit was then put on top, in the lowest place that the potential found, as a model of a rough surface. For this record DFT relaxed all but the 40 held atoms of the slab's 147 (Zn₄₉F₉₈), in a periodic cell of 13.24 by 14.13 Å at 62° (1.65 nm²) that is 30 Å high.", "dft": "Plane-wave PAW DFT in our DFT code, with a cutoff of 570 eV (around which the plane waves fade out), the Γ point alone, Gaussian smearing of 0.02 eV and a dipole correction. Each gas is one molecule in a box, at the same cutoff. Structures were converged on r²SCAN+rVV10's own forces, to 0.03 eV/Å unless a doubt says otherwise, by our optimiser, in which a learned potential only chooses the next point. Each energy is then a single point with a search for lower electronic states, magnetic ones included. The values in HSE06-D3(BJ), rev-vdW-DF2, RPBE and ωB97M-V are such single points on r²SCAN+rVV10's structures, and not those methods' own minima or saddles. RPBE has no dispersion term, so can put a state that dispersion binds, as it does a large adsorbed molecule, far too high.", "search": "Each changed surface was searched with the potential PET-MAD-S 1.6, learned from r²SCAN without spin, with D3(BJ) added, in 144 to 480 relaxations from random starts, short hot dynamics, ligands placed anew and hops of anions. Only forms in which every ligand is whole and bonded to the reacting atom, and no other metal atom has moved by over 1.6 Å, were counted. Those counts include a deeper search, from new starts and with more moves of anions, for the surface without its Zn atom and 2 F. The vacancy was also searched without the limit on moves, which gained 0.1 eV at most. Molecules' shapes and spins were searched with the learned potential OrbMol-v2. DFT relaxed the lowest one or few of each, and its own lowest is given. A lower form may exist.", "crystal": "The bulk crystal is ZnF₂ in the space group P4_2/mnm, relaxed in r²SCAN+rVV10, with a 5×5×7 mesh of k-points."}, "known_errors": ["This sort missed our check against the temperatures at which chlorosilanes and TiCl₄ begin to etch fluoride powders, which tests only an order. Over 17 cases, the energy of an atom's whole removal from one flat face in r²SCAN+rVV10 put 28 of 38 like pairs (74%) in the measured order, where the mark was 75% and chance gives 50%. Those cases rest on seven slabs, and no other ligand or sort of surface was tested.", "A search with twice the effort and another seed led DFT to a form of one of the changed surfaces over 0.1 eV lower in 11 of 46 repeated cases (by up to 1.33 eV). Those repeats were made without any deeper search. On halides, slabs with 1.5 to 2.1 times the atoms changed 12 cases' energies by 0.076 eV on average (2.1% of their mean size), and by at most 0.22. VASP, on the same structures and where it found the same total moments, changed 26 cases' energies by 0.035 eV on average (1.3% of their mean size), and by at most 0.18. A finer k-mesh changed 24 cases' energies by 0.007 eV on average (0.2% of their mean size), and by at most 0.08.", "With two or more ligands on the atom, one search alone can miss a far lower form. ", "Molecules and crystals passed our check of the changes between like cases, against measured or tabulated enthalpies, which include the vibrations that these energies lack. r²SCAN+rVV10's mean errors, with their shares of the enthalpies' mean size, were 0.17 eV (5%) for 19 sublimations of halides, 0.10 eV (9%) for 13 gaseous dimers and adducts, 0.31 eV (33%) for 9 gas reactions that each exchange two to four F for Cl (half of it from InF₃ alone) and 0.33 eV (35%) for 4 reactions that form gaseous acetylacetonates. In the first two groups its values mostly lie above the enthalpies. On r²SCAN+rVV10's structures the four shares were 4, 8, 50 and 52% in HSE06-D3(BJ); 11, 10, 39 and 46% in rev-vdW-DF2; 43, 42, 41 and 53% in RPBE; 4, 5, 35 and 24% in ωB97M-V.", "Energies are electronic ones, extrapolated to no smearing, with no zero-point, thermal or entropy terms and no spin–orbit coupling. They hold for this slab and coverage, and the slab's size wasn't varied for this case.", "These are differences between minima. No barrier was calculated, nor any decomposition of the ligands, and each gas is the one written molecule, though some would condense or form larger ones."], "values": [{"quantity": "energy to take up the last ligand from its acid", "definition": "[the starting surface] + CH₄ → [the surface with 1 CH₃ on its Zn atom and 1 F fewer] + HF", "eV": {"r²SCAN+rVV10": 1.42, "HSE06-D3(BJ)": 1.1, "rev-vdW-DF2": 0.96, "RPBE": 0.55, "ωB97M-V": 1.31}, "agreement": "The 4 methods with dispersion agree on the sign, and span 0.46 eV, or 32% of r²SCAN+rVV10's value. RPBE, without dispersion, has the same sign as r²SCAN+rVV10."}, {"quantity": "energy for the atom to leave with its ligands", "definition": "[the surface with 1 CH₃ on its Zn atom and 1 F fewer] → [the surface without its Zn atom and 2 F] + ZnF(CH₃)", "eV": {"r²SCAN+rVV10": 1.76, "HSE06-D3(BJ)": 1.6, "rev-vdW-DF2": 1.38, "RPBE": 0.74, "ωB97M-V": 1.68}, "agreement": "The 4 methods with dispersion agree on the sign, and span 0.38 eV, or 22% of r²SCAN+rVV10's value. RPBE, without dispersion, has the same sign as r²SCAN+rVV10."}, {"quantity": "energy for the atom to leave as its plain halide", "definition": "[the starting surface] → [the surface without its Zn atom and 2 F] + ZnF₂", "eV": {"r²SCAN+rVV10": 2.56, "HSE06-D3(BJ)": 2.16, "rev-vdW-DF2": 1.79, "RPBE": 0.72, "ωB97M-V": 2.41}, "agreement": "The 4 methods with dispersion agree on the sign, and span 0.77 eV, or 30% of r²SCAN+rVV10's value. RPBE, without dispersion, has the same sign as r²SCAN+rVV10."}, {"quantity": "energy of the whole removal from this site", "definition": "[the starting surface] + CH₄ → [the surface without its Zn atom and 2 F] + ZnF(CH₃) + HF", "eV": {"r²SCAN+rVV10": 3.18, "HSE06-D3(BJ)": 2.71, "rev-vdW-DF2": 2.34, "RPBE": 1.3, "ωB97M-V": 2.99}, "agreement": "The 4 methods with dispersion agree on the sign, and span 0.84 eV, or 26% of r²SCAN+rVV10's value. RPBE, without dispersion, has the same sign as r²SCAN+rVV10."}, {"quantity": "energy of the whole removal from the bulk crystal", "definition": "[one Zn atom's share of the bulk crystal] + CH₄ → ZnF(CH₃) + HF", "eV": {"r²SCAN+rVV10": 3.47, "HSE06-D3(BJ)": 3.13, "rev-vdW-DF2": 2.72, "RPBE": 1.84, "ωB97M-V": 3.31}, "agreement": "The 4 methods with dispersion agree on the sign, and span 0.75 eV, or 22% of r²SCAN+rVV10's value. RPBE, without dispersion, has the same sign as r²SCAN+rVV10."}, {"quantity": "energy to take up the last ligand from another reagent", "definition": "[the starting surface] + Al(CH₃)₃ → [the surface with 1 CH₃ on its Zn atom and 1 F fewer] + AlF(CH₃)₂", "eV": {"r²SCAN+rVV10": -0.75, "HSE06-D3(BJ)": -0.94, "rev-vdW-DF2": -1.14, "RPBE": -1.51, "ωB97M-V": -0.81}, "agreement": "The 4 methods with dispersion agree on the sign, and span 0.39 eV, or 52% of r²SCAN+rVV10's value. RPBE, without dispersion, has the same sign as r²SCAN+rVV10."}, {"quantity": "energy of the whole removal from this site by that reagent", "definition": "[the starting surface] + Al(CH₃)₃ → [the surface without its Zn atom and 2 F] + ZnF(CH₃) + AlF(CH₃)₂", "eV": {"r²SCAN+rVV10": 1.01, "HSE06-D3(BJ)": 0.67, "rev-vdW-DF2": 0.23, "RPBE": -0.76, "ωB97M-V": 0.88}, "agreement": "The 4 methods with dispersion agree on the sign, and span 0.78 eV, or 77% of r²SCAN+rVV10's value. RPBE, without dispersion, has the opposite sign to r²SCAN+rVV10."}], "states": {"about": "All of these are r²SCAN+rVV10's, unless a key names another method. An atom's number is its place in the cell, and a bonded neighbour is any atom within about 1.3 times the sum of the covalent radii. A slab's gap and edges are those of the whole thin slab at its k-points, surface states and underside included, so they aren't the material's own. Where a molecule has no bound empty level, its LUMO is a state of its box. The dipole is the whole cell's, and is positive where its positive end is on top. Numbers differ from state to state. Positions are those of the reacting atom, its ligands and their bonded neighbours, or of the atoms around a vacancy, with the vacuum along +z.", "each": [{"state": "the starting surface", "formula": "Zn₄₉F₉₈", "bonded_neighbours_Å": {"Zn145": "F146 1.90, F147 1.90, F131 2.05, F130 2.05, F100 2.15"}, "bonds_that_tie_it_to_the_surface_Å": {"Zn145": [1.9, 1.9, 2.05, 2.05, 2.15]}, "bader_charges_e": {"Zn145": 1.5}, "gap_eV": {"r²SCAN+rVV10": 3.8, "HSE06-D3(BJ)": 5.57}, "band_edges_from_the_vacuum_eV": {"r²SCAN+rVV10": {"highest_filled": -8.2, "lowest_empty": -4.39}, "HSE06-D3(BJ)": {"highest_filled": -9.48, "lowest_empty": -3.92}}, "dipole_e_Å": 0.12, "positions_Å": "F100 11.35 7.80 13.61; F130 13.14 6.45 15.10; F131 13.14 9.15 15.11; Zn145 11.72 7.80 15.73; F146 10.47 6.38 15.80; F147 10.47 9.23 15.80"}, {"state": "the surface with 1 CH₃ on its Zn atom and 1 F fewer", "formula": "Zn₄₉CH₃F₉₇", "other_starts_relaxed_by_dft_lie_higher_by_eV": [0.48, 0.57], "bonded_neighbours_Å": {"Zn145": "F146 1.87, F130 2.05, C147 1.91"}, "bonds_that_tie_it_to_the_surface_Å": {"Zn145": [1.87, 2.05]}, "ligands'_bonds_to_metal_atoms_Å": ["CH₃: C147–Zn145 1.91"], "rise_from_its_starting_place_Å": 1.0, "bader_charges_e": {"Zn145": 1.09, "C147": -0.32, "sum over the ligands": -0.29}, "gap_eV": {"r²SCAN+rVV10": 3.05, "HSE06-D3(BJ)": 4.07}, "band_edges_from_the_vacuum_eV": {"r²SCAN+rVV10": {"highest_filled": -7.37, "lowest_empty": -4.32}, "HSE06-D3(BJ)": {"highest_filled": -7.94, "lowest_empty": -3.87}}, "dipole_e_Å": 0.17, "positions_Å": "F130 13.14 6.28 15.13; Zn145 12.01 6.87 16.73; F146 10.46 6.30 15.85; C147 12.84 7.63 18.27; H148 12.24 8.46 18.65; H149 12.94 6.89 19.06; H150 13.82 8.00 18.00"}, {"state": "CH₄", "formula": "CH₄", "bonded_neighbours_Å": {"H1": "C2 1.09"}, "bader_charges_e": {"H1": -0.01, "C2": 0.02}}, {"state": "HF", "formula": "HF", "bonded_neighbours_Å": {"H1": "F2 0.92"}, "bader_charges_e": {"H1": 0.72, "F2": -0.72}}, {"state": "the surface without its Zn atom and 2 F", "formula": "Zn₄₈F₉₆", "bonded_neighbours_Å": {"F100": "Zn43 2.00, Zn44 2.00, Zn24 2.08", "F130": "Zn24 1.93, Zn22 1.93", "F131": "Zn24 1.93, Zn26 1.93", "Zn43": "F87 1.96, F100 2.00, F97 2.00, F120 2.00, F123 2.00", "Zn44": "F91 1.96, F103 2.00, F100 2.00, F123 2.00, F126 2.00"}, "gap_eV": {"r²SCAN+rVV10": 3.8, "HSE06-D3(BJ)": 5.56}, "dipole_e_Å": -0.01, "positions_Å": "Zn43 9.97 6.24 13.81; Zn44 9.97 9.36 13.81; F100 11.21 7.80 13.89; F130 13.21 6.24 15.13; F131 13.22 9.36 15.13"}, {"state": "ZnF(CH₃)", "formula": "ZnCH₃F", "bonded_neighbours_Å": {"Zn1": "F2 1.73, C3 1.89"}, "bader_charges_e": {"Zn1": 1.01, "F2": -0.72, "C3": -0.33}, "homo_lumo_gap_eV": {"r²SCAN+rVV10": 6.92, "HSE06-D3(BJ)": 7.43}, "positions_Å": "Zn1 7.51 8.55 7.48; F2 6.05 8.90 6.62; C3 9.10 8.16 8.41; H4 9.97 8.51 7.85; H5 9.10 8.65 9.39; H6 9.20 7.08 8.57"}, {"state": "ZnF₂", "formula": "ZnF₂", "bonded_neighbours_Å": {"Zn1": "F3 1.71, F2 1.71"}, "bader_charges_e": {"Zn1": 1.36, "F3": -0.68}}, {"state": "Al(CH₃)₃", "formula": "AlC₃H₉", "bonded_neighbours_Å": {"Al1": "C2 1.95, C10 1.95, C6 1.95"}, "bader_charges_e": {"Al1": 2.35, "C10": -0.75}}, {"state": "AlF(CH₃)₂", "formula": "AlC₂H₆F", "bonded_neighbours_Å": {"Al1": "F2 1.66, C3 1.94, C7 1.94"}, "bader_charges_e": {"Al1": 2.41, "F2": -0.89, "C7": -0.77}}]}, "run_times": ["r²SCAN+rVV10 relaxation in our DFT code, with the learned potential PET-MAD choosing the steps, 6 runs (144 to 150 atoms): 62 to 411 s each on 16 vCPUs (AMD EPYC, Intel Xeon).", "r²SCAN+rVV10 single point in our DFT code, with a search for lower electronic states, 6 runs (144 to 150 atoms): 62 to 249 s each on 16 vCPUs (AMD EPYC, Intel Xeon).", "search for low forms with the learned potential PET-MAD and D3(BJ), 6 runs (144 to 150 atoms): 1,142 to 5,389 s each on 16 vCPUs (AMD EPYC, Intel Xeon).", "rev-vdW-DF2 single point in our DFT code, with a search for lower electronic states, 4 runs (144 to 150 atoms): 82 to 316 s each on 16 vCPUs (Intel Xeon).", "RPBE single point in our DFT code, with a search for lower electronic states, 4 runs (144 to 150 atoms): 43 to 118 s each on 16 vCPUs (AMD EPYC, Intel Xeon).", "HSE06-D3(BJ) single point in our DFT code, with a search for lower electronic states, 4 runs (144 to 150 atoms): 328 to 779 s each on 16 vCPUs (AMD EPYC, Intel Xeon).", "ωB97M-V single point in our DFT code, with a search for lower electronic states, 4 runs (144 to 150 atoms): 1,286 to 3,091 s each on 16 vCPUs (AMD EPYC, Intel Xeon).", "search for a molecule's low forms with the learned potential OrbMol-v2, 6 runs (2 to 13 atoms): 10 to 18 s each on 8 vCPUs (AMD EPYC).", "r²SCAN+rVV10 relaxation of a molecule in our DFT code, with the learned potential OrbMol-v2 choosing the steps, 6 runs (2 to 13 atoms): 12 to 28 s each on 16 vCPUs (AMD EPYC).", "r²SCAN+rVV10 single point of a molecule in our DFT code, with a search for lower electronic states, 6 runs (2 to 13 atoms): 30 to 50 s each on 8 vCPUs (AMD EPYC).", "rev-vdW-DF2 single point of a molecule in our DFT code, with a search for lower electronic states, 6 runs (2 to 13 atoms): 16 to 33 s each on 8 vCPUs (AMD EPYC).", "RPBE single point of a molecule in our DFT code, with a search for lower electronic states, 6 runs (2 to 13 atoms): 9 to 19 s each on 8 vCPUs (AMD EPYC).", "HSE06-D3(BJ) single point of a molecule in our DFT code, with a search for lower electronic states, 6 runs (2 to 13 atoms): 19 to 41 s each on 8 vCPUs (AMD EPYC).", "ωB97M-V single point of a molecule in our DFT code, with a search for lower electronic states, 3 runs (2 to 5 atoms): 60 to 72 s each on 8 vCPUs (AMD EPYC).", "a run of our DFT code that needed more memory, 3 runs (6 to 13 atoms): 31 to 49 s each on 8 vCPUs (AMD EPYC).", "ωB97M-V single point of a molecule in our DFT code, with a search for lower electronic states, 3 runs (6 to 13 atoms): 17 to 19 s each on one H200.", "r²SCAN+rVV10 single point of the bulk crystal in our DFT code, with a search for lower electronic states (6 atoms): 3 s on 16 vCPUs (AMD EPYC).", "rev-vdW-DF2 single point of the bulk crystal in our DFT code, with a search for lower electronic states (6 atoms): 4 s on 16 vCPUs (AMD EPYC).", "RPBE single point of the bulk crystal in our DFT code, with a search for lower electronic states (6 atoms): 3 s on 16 vCPUs (AMD EPYC).", "HSE06-D3(BJ) single point of the bulk crystal in our DFT code, with a search for lower electronic states (6 atoms): 47 s on 16 vCPUs (AMD EPYC).", "ωB97M-V single point of the bulk crystal in our DFT code, with a search for lower electronic states (6 atoms): 15 s on one H200."]}